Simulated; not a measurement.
{"formula": "BiNi9TeS8", "space_group": "P4/mmm", "property": "magnetic ordering temperature, exchange couplings and magnons", "method": {"name": "r²SCAN linear response, with a classical Monte Carlo", "program": "The DFT code and UppASD 6.0.2"}, "notes": ["The spins are turned slightly, with all the electrons free to relax, and the energy is mapped on E = −Σ J e·e over pairs of unit vectors, so a positive J favours parallel spins.", "The response is on a k-mesh of 441 points, with 202 empty bands and a smearing of 0.1 eV.", "The Curie–Weiss temperature is much rougher than an ordering temperature, and can have the wrong sign where couplings compete.", "A coupling's neighbours are the number of such pairs that an atom of its first site has, on average.", "An element's sites are numbered as they come in the structure.", "The values leave out spin–orbit coupling."], "caution": "Some of these results are doubtful; see the notes after them.", "values": {"neel_temperature_K": 137, "mean_field_temperature_K": 185, "curie_weiss_temperature_K": -158, "model_keeps_the_order": true, "magnon_bandwidth_meV": 209, "fastest_magnon_speed_km_per_s": 72, "mean_spins_with_what_they_induce_μB": {"Ni2": 0.55}, "chief_couplings": [{"pair": "Ni2–Ni2", "distance_Å": 2.59, "neighbours": 1, "spins": "parallel", "J_meV": 3.0}, {"pair": "Ni2–Ni2", "distance_Å": 2.71, "neighbours": 2, "spins": "opposed", "J_meV": -5.3}, {"pair": "Ni2–Ni2", "distance_Å": 3.32, "neighbours": 2, "spins": "parallel", "J_meV": -0.7}, {"pair": "Ni2–Ni2", "distance_Å": 3.74, "neighbours": 1, "spins": "opposed", "J_meV": -12.9}, {"pair": "Ni2–Ni2", "distance_Å": 3.74, "neighbours": 1, "spins": "opposed", "J_meV": 2.3}, {"pair": "Ni2–Ni2", "distance_Å": 4.28, "neighbours": 2, "spins": "opposed", "J_meV": -3.2}, {"pair": "Ni2–Ni2", "distance_Å": 4.28, "neighbours": 2, "spins": "opposed", "J_meV": -1.9}, {"pair": "Ni2–Ni2", "distance_Å": 5.41, "neighbours": 1, "spins": "opposed", "J_meV": -9.4}, {"pair": "Ni2–Ni2", "distance_Å": 5.41, "neighbours": 3, "spins": "33% opposed", "J_meV": 0.1}, {"pair": "Ni2–Ni2", "distance_Å": 7.76, "neighbours": 8, "spins": "opposed", "J_meV": {"from": -3.2, "to": 0.5}}, {"pair": "Ni2–Ni2", "distance_Å": 11.97, "neighbours": 1, "spins": "parallel", "J_meV": 1.6}]}, "structure": {"cell": {"a": 7.277, "c": 5.411}, "sites": [["Bi", "1a", 0, 0, 0], ["Ni", "1b", 0, 0, 0.5], ["Ni", "8t", 0.1779, 0.5, 0.2506], ["Te", "1d", 0.5, 0.5, 0.5], ["S", "4j", 0.2711, 0.2711, 0], ["S", "4m", 0.3136, 0, 0.5]], "relaxed_in": "r²SCAN", "starting_structure": "a calculated one from the Materials Project"}, "ground_state": {"method": "r²SCAN", "program": "dft", "energy_above_hull_meV_per_atom": 42, "magnetic_order": "antiferromagnetic", "kind_of_order_is_decided_in_this_method": false}, "notes_on_the_results": {"notes": ["With all its spins parallel, the crystal lies 4.4 meV per spin above this order in r²SCAN, which is far less than in the model. So its spins don't follow the model, and none of these values can be relied on.", "In this calculation it is a metal.", "All of one atom's couplings add up to: Ni2 +47.9 meV. In such a sum each counts as positive where it favours this order. The model fades them out between 7 and 14 Å, and each sum is of the faded ones, though the chief couplings are given whole. In the model, parallel spins lie 44 meV per spin above this order, with the structure held.", "In the model this order is stable against every small turn, so no spiral, canting or other order lies lower.", "Moments this small change their size as they turn, which the model leaves out, so the temperatures may be wrong by a factor of two or more.", "The magnons are from linear spin-wave theory without anisotropy. The higher magnons would be broadened by the electrons' spin flips.", "The remaining notes are on the crystal's structure and ground state.", "The magnetic order is undecided, since the lowest states are too close to rank with confidence. DFT often gives a metal weak moments that the real one lacks, so this one's may not be real."]}, "run_times": {"this_property": ["r²SCAN single point (19 atoms, 48 k-points, spin-polarised, light settings): 38 s on 4 vCPUs (Intel Xeon).", "r²SCAN single point with exchange couplings (19 atoms, 441 k-points, spin-polarised): 1.9 h on 32 vCPUs (Intel Xeon).", "UppASD, classical Heisenberg Monte Carlo temperature scan with the model's ground state and spin waves (8 spins and 1,288 couplings per cell, supercells of some thousands of spins): 29 s on 16 vCPUs (Intel Xeon).", "Together these used 62 vCPU-hours."]}}